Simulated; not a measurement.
{"formula": "TlNiVBr6", "space_group": "C2", "property": "electric field gradients and quadrupole couplings", "method": {"name": "r²SCAN+U+rVV10 (U = 2.4 eV on Ni and 1 eV on V)", "program": "our DFT code", "known_error": "In our tests on 74 crystals, none a known magnet or with a U, 83 quadrupole couplings lay typically 10% from the measured ones, but small ones can be far off, and in four salts with nearly degenerate d orbitals Fe's Mössbauer splittings were mostly 1.6 to 3 times too large."}, "notes": ["The gradients are for atoms at rest. Vzz is the tensor's principal value of largest size. A coupling is the size of eQVzz/h, for the isotope's tabulated quadrupole moment Q (Stone, IAEA, INDC(NDS)-0833, 2021). A site's number counts its element's sites in the structure's order.", "Spin–orbit coupling is left out, which can move the gradients at and beside Tl. In our tests it moved some heavy elements' by next to nothing, and Bi's in Bi₂Se₃ by over half.", "The gradient at Ni is less sure than the known error says. In our repeats of gradients over 0.3 × 10²¹ V/m² that passed our other checks, our DFT code's and VASP's sizes differed by over a quarter at 17 of 48 sites of Ni and 12 of 44 of Ir, against 4% of all others.", "We haven't compared a gradient at Tl with measurement, so the known error doesn't cover it.", "The gradients are those of the magnetic state, whose order, uneven filling of the orbitals or slight distortion can give a site a gradient or an asymmetry that the structure's symmetry forbids. Where it makes a site's atoms differ, the largest is given. An NQR line leaves out the hyperfine field of that order, which would split it.", "The remaining notes are on the crystal's structure and ground state.", "In our tests on five chlorides and bromides, the gap in r²SCAN with a U was up to 1.5 eV too narrow.", "r²SCAN+U+rVV10 can choose the wrong magnetic order, or give one to a crystal that really has none.", "With a U, an order of the d orbitals can distort a crystal far more than it really does."], "caution": "Some of these results are doubtful; see the notes after them.", "structure": {"cell": {"a": 6.621, "b": 11.419, "c": 7.147, "beta": 90.71}, "sites": [["Tl", "2a", 0, 0, 0], ["Ni", "2b", 0, 0.6685, 0.5], ["V", "2b", 0, 0.3323, 0.5], ["Br", "4c", 0.1263, 0.5013, 0.7061], ["Br", "4c", 0.1853, 0.8176, 0.7043], ["Br", "4c", 0.1862, 0.1879, 0.7052]], "relaxed_in": "r²SCAN+U+rVV10 (U = 2.4 eV on Ni and 1 eV on V)", "starting_structure": "a calculated one from the Alexandria database"}, "values": {"sites": {"Tl": {"Vzz_1e21_V_per_m2": -6.52, "asymmetry": 0.19}, "Ni": {"Vzz_1e21_V_per_m2": 1.04, "asymmetry": 0.31, "isotope": "61Ni", "quadrupole_coupling_size_MHz": 4.07, "highest_NQR_line_MHz": 2.07}, "V": {"Vzz_1e21_V_per_m2": -6.2, "asymmetry": 0.94, "isotope": "51V", "quadrupole_coupling_size_MHz": 7.79, "highest_NQR_line_MHz": 1.51}, "Br1": {"Vzz_1e21_V_per_m2": -22.1, "asymmetry": 0.32, "Vzz_axis": "at 87° to its shortest bond (to Ni)", "isotope": "79Br", "quadrupole_coupling_size_MHz": 165, "highest_NQR_line_MHz": 83.9}, "Br2": {"Vzz_1e21_V_per_m2": -20.9, "asymmetry": 0.26, "Vzz_axis": "at 90° to its shortest bond (to Ni)", "isotope": "79Br", "quadrupole_coupling_size_MHz": 156, "highest_NQR_line_MHz": 78.9}, "Br3": {"Vzz_1e21_V_per_m2": -17.9, "asymmetry": 0.44, "Vzz_axis": "at 86° to its shortest bond (to V)", "isotope": "79Br", "quadrupole_coupling_size_MHz": 134, "highest_NQR_line_MHz": 68.8}}}, "ground_state": {"method": "r²SCAN+U+rVV10", "program": "our DFT code", "energy_above_hull_meV_per_atom": 45, "magnetic_order": "antiferromagnetic"}, "notes_on_the_results": {"notes": ["By Löwdin's projections, Br1's p orbital along the axis of Vzz holds 1.94 electrons, and the two across it 1.75 each on average; Br2's p orbital along the axis of Vzz holds 1.94 electrons, and the two across it 1.75 each on average; Br3's p orbital along the axis of Vzz holds 1.91 electrons, and the two across it 1.75 each on average. These counts move charge from anions to cations, so they compare only between sites with like neighbours, and to about 0.03 electron. In our tests an imbalance of under 0.2 electron followed the gradient poorly.", "Where the asymmetry is near 1, Vzz's sign and axis say little.", "The remaining notes are on the crystal's structure and ground state.", "The crystal's relaxation began in space group P312 with 9 atoms in the primitive cell, and didn't keep that symmetry.", "The electrons with a U may settle in several states, and this is the lowest that a search found in this cell."]}, "run_times": {"this_property": ["Our DFT code, r²SCAN+U+rVV10 single point with electric field gradients (18 atoms, 96 k-points, spin-polarised): 36 s on 16 vCPUs (AMD EPYC).", "Our DFT code, r²SCAN+U+rVV10 single point (18 atoms, 96 k-points, spin-polarised): 68 s on 16 vCPUs (Intel Xeon).", "Together these used 28 vCPU-minutes."]}}